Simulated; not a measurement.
{"formula": "CsTl2AgBr4", "space_group": "Cmcm", "property": "refractive index and optical absorption", "method": {"name": "r²SCAN+rVV10 by independent particles, moved to HSE06's gap, without excitons, local fields, phonons or spin–orbit coupling", "program": "dft", "known_error": "In our tests on 54 crystals with direct gaps over 1.2 eV, it missed the refractive index measured below the gap by 3% on average, while Abbe numbers were about a quarter too high, and absorption near the edge was often only half the measured."}, "notes": ["If p, d or f levels of Tl form a band edge, spin–orbit coupling mixes them, which can brighten a weak or forbidden transition, though not one that parity forbids, and can shrink the spread between polarisations.", "The onsets share the error of HSE06's gap. In our tests on ten halides of Tl or Pb, HSE06 without spin–orbit coupling missed the measured gap by 0.3 eV on average, either way.", "In our tests on five halides of Tl or Pb, HSE06's gap with the coupling was 0.4 to 1.0 eV narrower than the measured one.", "Coordinates of k are in the reciprocal axes of the conventional cell.", "The remaining notes are on the crystal's structure and ground state.", "r²SCAN+rVV10 puts Cu's and Ag's filled d levels too high, so such a compound's gap is typically 1 to 2 eV too narrow, and can close.", "With spin–orbit coupling a gap in r²SCAN+rVV10 is usually too narrow, so it needn't be nearer the real one than the gap without."], "caution": "Some of these results are doubtful; see the notes after them.", "structure": {"cell": {"a": 4.581, "b": 15.794, "c": 16.082}, "sites": [["Cs", "4c", 0, 0.1078, 0.25], ["Tl", "8f", 0, 0.3676, 0.0523], ["Ag", "4c", 0, 0.8395, 0.25], ["Br", "4a", 0, 0, 0], ["Br", "4c", 0, 0.4321, 0.25], ["Br", "8f", 0, 0.2719, 0.6232]], "relaxed_in": "r²SCAN+rVV10", "starting_structure": "a calculated one from the Alexandria database"}, "values": {"refractive_index_at_long_wavelengths": 1.99, "electronic_permittivity": 3.98, "refractive_index_at_589_nm": 2.07, "refractive_index_at_589_nm_by_polarisation": {"along a": 2.07, "along b": 2.07, "along c": 2.08}, "birefringence_at_long_wavelengths": 0.003, "birefringence_at_589_nm": 0.006, "abbe_number": 17, "onset_of_direct_absorption_at_1_per_μm_eV": 3.38, "onset_above_band_gap_eV": 0.08, "onset_of_direct_absorption_at_10_per_μm_eV": 4.05, "direct_absorption_at_589_nm_per_μm": 0, "efficiency_of_an_ideal_solar_cell_0.5_μm_thick_by_direct_absorption_percent": 1.6}, "ground_state": {"method": "r²SCAN+rVV10", "program": "dft", "energy_above_hull_meV_per_atom": 41, "magnetic_order": "none"}, "notes_on_the_results": {"notes": ["Every transition is moved up by 0.54 eV, which makes the least direct gap 3.32 eV, as in HSE06. That is also its band gap, to within 0.02 eV.", "The transition across r²SCAN+rVV10's least direct gap, at the zone-boundary point k = (0, 1, 0), is weak: its Kane energy 2|p|²/m is 0.74 eV, as a mean over polarisations (0.00 along a, 0.00 along b and 2.2 along c). The first transition at that point whose mean Kane energy is 1 eV or more lies 0.87 eV higher.", "Some polarisation reaches 1 per μm at 3.32 eV, and at 3.97 eV all of them do, a spread of 0.65 eV. By axis, it is first reached at 3.97 eV along a, 3.90 eV along b and 3.32 eV along c.", "Up to 10 eV, the mean ε₂, smoothed by 0.1 eV, has peaks of 6.3 at 6.0 eV and 4.5 at 7.3 eV.", "Spin–orbit coupling, which is left out, narrows the least direct gap by 0.19 eV, and may move the onsets by as much."]}, "run_times": {"this_property": ["HSE06 single point with band energies (16 atoms, 20 k-points, bands at 5 k-points): 20 s on 32 vCPUs (AMD EPYC).", "r²SCAN+rVV10 single point with independent-particle optics (16 atoms, 40 k-points, 20-point k-mesh for the optics, 181 bands, k·p interpolation between the k-points): 1.8 min on 4 vCPUs (AMD EPYC).", "r²SCAN+rVV10 single point with independent-particle optics (16 atoms, 40 k-points, 1 k-point for the optics, 40 empty bands): 88 s on 4 vCPUs (Intel Xeon).", "Together these used 24 vCPU-minutes."]}}